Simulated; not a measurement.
{"formula": "VNiIr6", "space_group": "Fmmm", "property": "relaxed structure and formation energy", "method": {"name": "r²SCAN", "program": "dft", "known_error": "On alloys and other crystals with few anions or none in our tests, it missed measured formation enthalpies by 0.05 eV per atom and volumes by 1.5% on average. Its competing phases and elements may have used any of our builds. Put on one zero, their energies agreed within 0.13 meV per atom in nine of ten, but about one magnetic run in fifty ended in another state."}, "notes": ["A learned potential took the relaxation's first steps, and DFT finished it. No distortion of lower symmetry was looked for, except any that an order of spins or orbitals brings, so the crystal may be unstable against one.", "The values with spin–orbit coupling rest on a further run, with no atom moved. All the others leave it out.", "The hull is built from a list of measured and predicted phases of these elements, in the same method. Most of those were relaxed by a learned potential and then loosely by DFT, which in a few left the potential's cell as it was.", "In our tests the cohesive energies of 22 transition metals missed by 0.4 eV per atom on average, and a compound carries its elements' errors in proportion.", "The states at the Fermi level are averaged over about 0.1 eV.", "A label such as Ir1 counts that element's sites, in the structure's order.", "The formation energy is relative to bcc V, ferromagnetic fcc Ni and fcc Ir.", "Our list of phases has no other structure of this formula, so none was compared."], "values": {"formation_energy_eV_per_atom": -0.193, "energy_above_hull_meV_per_atom": 90, "cohesive_energy_eV_per_atom": 6.7, "band_gap_eV": 0.0, "states_at_fermi_level_per_eV_per_atom": 0.89, "unenhanced_sommerfeld_coefficient_mJ_per_K2_per_mol_of_atoms": 2.11, "density_g_per_cm3": 19.24, "volume_Å3_per_atom": 13.62, "magnetic_order": "none", "formation_energy_with_spin_orbit_eV_per_atom": -0.199, "band_gap_with_spin_orbit_eV": 0.0, "states_at_fermi_level_with_spin_orbit_per_eV_per_atom": 0.93, "dimensions_of_bonding": 3, "is_polar": false, "nearest_neighbours_Å": {"Ir–Ir": 2.62, "Ni–Ir": 2.66, "V–Ir": 2.66}, "neighbours": {"V": "10 Ir (8 at 2.66 and 2 at 2.72 Å) and 2 Ni at 2.70 Å [cuboctahedron]", "Ni": "10 Ir at 2.66 Å and 2 V at 2.70 Å [cuboctahedron]", "Ir1": "1 Ni at 2.66 Å, 10 Ir (4 at 2.68, 2 at 2.70 and 4 at 2.71 Å) and 1 V at 2.72 Å [cuboctahedron]", "Ir2": "8 Ir at 2.62 to 2.75 Å, 2 V at 2.66 Å and 2 Ni at 2.66 Å [cuboctahedron]"}, "lowest_mixture_of_other_formulas": [{"formula": "VIr3", "space_group": "P6_3/mmc", "share_of_atoms": 0.5, "formation_energy_eV_per_atom": -0.554, "structure_is_from": "the Materials Project"}, {"formula": "NiIr", "space_group": "I4_1/amd", "share_of_atoms": 0.25, "formation_energy_eV_per_atom": -0.021, "structure_is_from": "Alexandria"}, {"formula": "Ir", "share_of_atoms": 0.25}], "energy_above_that_mixture_meV_per_atom": 90}, "structure": {"cell": {"a": 5.403, "b": 7.502, "c": 10.756}, "sites": [["V", "4a", 0, 0, 0], ["Ni", "4b", 0, 0, 0.5], ["Ir", "8i", 0, 0, 0.2528], ["Ir", "16j", 0.25, 0.25, 0.122]], "relaxed_in": "r²SCAN", "before_relaxation": {"source": "a calculated one from the Alexandria database", "space_group": "Fmmm", "cell": {"a": 5.435, "b": 7.576, "c": 10.852}, "sites": [["V", "4a", 0, 0, 0], ["Ni", "4b", 0, 0, 0.5], ["Ir", "8i", 0, 0, 0.2529], ["Ir", "16j", 0.25, 0.25, 0.1219]]}}, "notes_on_the_results": {"notes": ["The VIr₃ in the mixture lies 19 meV per atom below a measured form, which is in space group Pm-3m (COD 1538096).", "No lower state came from starting with parallel or opposed spins."]}, "run_times": {"relaxation_and_ground_state": ["The learned potential PET-OMat, first guess at the structure, which DFT may not use (8 atoms): 10 s on 4 vCPUs (AMD EPYC).", "r²SCAN single point, 16 runs (8 atoms): from 8 s (320 k-points, light settings) to 51 s (320 k-points, spin-polarised, light settings) on 4 vCPUs, summing to 6.1 min.", "r²SCAN single point, 4 runs (16 atoms, spin-polarised, light settings): from 12 s (160 k-points) to 26 s (180 k-points) on 16 vCPUs (AMD EPYC), summing to 66 s.", "r²SCAN relaxation, 2 runs (8 atoms): 7 s (384 k-points, 4 steps) and 8 s (972 k-points, 3 steps) on 16 vCPUs (AMD EPYC).", "r²SCAN single point with band energies (8 atoms, 432 k-points, bands at 304 k-points): 9 s on 16 vCPUs (AMD EPYC).", "r²SCAN single point with density of states (8 atoms, 189 k-points, 1,512-point k-mesh for the density of states): 38 s on 4 vCPUs (Intel Xeon).", "r²SCAN+SOC single point with density of states (8 atoms, 189 k-points, 1,512-point k-mesh for the density of states): 23 s on 16 vCPUs (AMD EPYC).", "Together these used 58 vCPU-minutes."]}}